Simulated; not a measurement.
{"formula": "C13H9Cl2N5O2S", "space_group": "P-1", "property": "relaxed structure and formation energy", "method": {"name": "r²SCAN+rVV10", "program": "dft", "known_error": "On molecular and organic crystals with hydrogen in our tests, none with a Hubbard U, it put 14 formation energies 0.1 eV per atom below their measured enthalpies, and made volumes 5% too small, on average. Its competing phases and elements may have used any of our builds. Put on one zero, their energies agreed within 0.13 meV per atom in nine of ten, but about one magnetic run in fifty ended in another state."}, "notes": ["The hull is built from a list of measured and predicted phases of these elements, in the same method. Most of those were relaxed by a learned potential and then loosely by DFT, which in a few left the potential's cell as it was.", "The formation energy leaves out zero-point energy, which matters with so much hydrogen, and in our tests those of compounds rich in N–H bonds lay 0.06 to 0.19 eV per atom below their measured enthalpies.", "The cohesive energy is relative to free atoms, and not to free molecules.", "An organic compound can lie far above the hull and still keep, since its bonds change only over high barriers.", "The groups are judged by their atoms' distances, and leave out bonds to metals.", "A label such as C1 counts that element's sites, in the structure's order.", "The formation energy is relative to graphite, H₂ molecules, O₂ molecules, N₂ molecules, orthorhombic S₈ and Cl₂ molecules.", "Our list of phases has no other structure of this formula, so none was compared.", "In a crystal of molecules, the gap in r²SCAN+rVV10 was typically 35 to 45% narrower than by G₀W₀ in our tests."], "values": {"formation_energy_eV_per_atom": -0.051, "energy_above_hull_meV_per_atom": 370, "cohesive_energy_eV_per_atom": 4.95, "band_gap_eV": 3.69, "gap_is_direct": false, "least_direct_gap_eV": 3.77, "density_g_per_cm3": 1.72, "volume_Å3_per_atom": 11.2, "magnetic_order": "none", "covalent_groups_of_non_metals_per_formula_unit": {"C13H9Cl2N5O2S": 1}, "dimensions_of_bonding": 0, "is_polar": false, "nearest_neighbours_Å": {"H–N": 1.03, "C–H": 1.08, "N–N": 1.29, "C–N": 1.31, "C–C": 1.38, "O–S": 1.43, "C–Cl": 1.72}, "neighbours": {"C1 and C2": "2 C at 1.39 to 1.40 Å (119 to 121° apart) and 1 Cl at 1.72 Å", "C3, C5, C6, C7, C8, C9 and C13": "1 H at 1.08 Å and 2 C at 1.38 to 1.39 Å (C–C–C 120 to 121°)", "C4": "2 C at 1.39 and 1.40 Å (120° apart) and 1 S at 1.79 Å", "C10": "1 H at 1.08 Å and 2 N at 1.31 and 1.34 Å (N–C–N 109°)", "C11 and C12": "2 C at 1.39 to 1.40 Å and 1 N at 1.42 Å", "H1, H3, H4, H5, H6, H7, H8 and H9": "1 C at 1.08 Å", "H2": "1 N at 1.03 Å, facing 1 N at 2.08 Å (N–H···N 160°)", "O1 and O2": "1 S at 1.43 to 1.44 Å", "N1 and N2": "2 N at 1.29 to 1.35 Å (106 to 111° apart)", "N3": "1 C at 1.31 Å and 1 N at 1.35 Å (C–N–N 106°)", "N4": "1 H at 1.03 Å, 1 C at 1.42 Å and 1 S at 1.65 Å (C–N–S 120°)", "N5": "2 C at 1.34 and 1.42 Å and 1 N at 1.35 Å", "S": "2 O at 1.43 and 1.44 Å (120° apart), 1 N at 1.65 Å and 1 C at 1.79 Å", "Cl1 and Cl2": "1 C at 1.72 Å"}, "lowest_mixture_of_other_formulas": [{"formula": "NH4Cl", "space_group": "P-43m", "share_of_atoms": 0.375, "formation_energy_eV_per_atom": -0.706, "structure_is_from": "the Materials Project"}, {"formula": "C", "share_of_atoms": 0.359}, {"formula": "C3H3O3N3", "space_group": "C2/c", "share_of_atoms": 0.125, "formation_energy_eV_per_atom": -0.711, "structure_is_from": "the Materials Project"}, {"formula": "N2", "space_group": "P4_2/mnm", "share_of_atoms": 0.062, "formation_energy_eV_per_atom": -0.047, "structure_is_from": "the Materials Project"}, {"formula": "CO2", "space_group": "Pa-3", "share_of_atoms": 0.047, "formation_energy_eV_per_atom": -1.384, "structure_is_from": "the Materials Project"}, {"formula": "S", "share_of_atoms": 0.031}], "energy_above_that_mixture_meV_per_atom": 370}, "structure": {"cell": {"a": 7.427, "b": 8.394, "c": 12.808, "alpha": 89.16, "beta": 84.23, "gamma": 64.5}, "sites": [["C", "2i", 0.0295, 0.2348, 0.0153], ["C", "2i", 0.0482, 0.2963, 0.9146], ["C", "2i", 0.1818, 0.1902, 0.0802], ["C", "2i", 0.2239, 0.3139, 0.8805], ["C", "2i", 0.2616, 0.1598, 0.3683], ["C", "2i", 0.3327, 0.9576, 0.6976], ["C", "2i", 0.3359, 0.279, 0.3331], ["C", "2i", 0.3546, 0.2076, 0.0452], ["C", "2i", 0.3763, 0.2694, 0.9459], ["C", "2i", 0.379, 0.7172, 0.4627], ["C", "2i", 0.3907, 0.9813, 0.371], ["C", "2i", 0.4047, 0.0799, 0.6635], ["C", "2i", 0.4608, 0.7791, 0.6986], ["H", "2i", 0.1037, 0.2043, 0.3937], ["H", "2i", 0.1287, 0.2825, 0.6446], ["H", "2i", 0.1618, 0.144, 0.1579], ["H", "2i", 0.1742, 1.0045, 0.7229], ["H", "2i", 0.2341, 0.4173, 0.3316], ["H", "2i", 0.4024, 0.6854, 0.7241], ["H", "2i", 0.4725, 0.1726, 0.0964], ["H", "2i", 0.5103, 0.2845, 0.9182], ["H", "2i", 0.4759, 0.3386, 0.5082], ["O", "2i", 0.0941, 0.5623, 0.741], ["O", "2i", 0.4602, 0.3907, 0.7519], ["N", "2i", 0.0923, 0.7613, 0.4202], ["N", "2i", 0.1255, 0.8893, 0.3807], ["N", "2i", 0.2465, 0.6516, 0.4725], ["N", "2i", 0.2684, 0.2617, 0.6631], ["N", "2i", 0.3069, 0.8645, 0.4069], ["S", "2i", 0.2626, 0.3984, 0.7559], ["Cl", "2i", 0.1412, 0.6559, 0.1642], ["Cl", "2i", 0.1842, 0.7871, 0.9383]], "relaxed_in": "r²SCAN+rVV10", "before_relaxation": {"source": "a measured one from the Crystallography Open Database", "space_group": "P-1", "cell": {"a": 7.439, "b": 8.477, "c": 13.058, "alpha": 88.76, "beta": 84.18, "gamma": 64.88}, "sites": [["C", "2i", 0.0302, 0.2373, 0.0123], ["C", "2i", 0.0504, 0.2952, 0.9133], ["C", "2i", 0.1785, 0.198, 0.0767], ["C", "2i", 0.225, 0.313, 0.8794], ["C", "2i", 0.2653, 0.1555, 0.3674], ["C", "2i", 0.3336, 0.9588, 0.7008], ["C", "2i", 0.3392, 0.2735, 0.332], ["C", "2i", 0.3504, 0.2145, 0.0421], ["C", "2i", 0.3748, 0.2719, 0.9439], ["C", "2i", 0.3796, 0.7184, 0.4616], ["C", "2i", 0.3931, 0.9796, 0.3685], ["C", "2i", 0.4051, 0.0802, 0.667], ["C", "2i", 0.4602, 0.7828, 0.7007], ["H", "2i", 0.1277, 0.1947, 0.3907], ["H", "2i", 0.161, 0.278, 0.6525], ["H", "2i", 0.1621, 0.1599, 0.1445], ["H", "2i", 0.1963, 0.997, 0.7243], ["H", "2i", 0.2518, 0.3938, 0.3303], ["H", "2i", 0.4093, 0.7009, 0.7232], ["H", "2i", 0.4535, 0.1861, 0.0861], ["H", "2i", 0.494, 0.2832, 0.9208], ["H", "2i", 0.4961, 0.3271, 0.51], ["O", "2i", 0.098, 0.5559, 0.7411], ["O", "2i", 0.4598, 0.3894, 0.7521], ["N", "2i", 0.0961, 0.7572, 0.4188], ["N", "2i", 0.13, 0.884, 0.3781], ["N", "2i", 0.2499, 0.6506, 0.4718], ["N", "2i", 0.2701, 0.2603, 0.6666], ["N", "2i", 0.3096, 0.8614, 0.4051], ["S", "2i", 0.2644, 0.3952, 0.7561], ["Cl", "2i", 0.1379, 0.6599, 0.1651], ["Cl", "2i", 0.1832, 0.7854, 0.9421]]}}, "measured": ["Measured at 150 K: a = 7.439 Å, b = 8.477 Å, c = 13.058 Å, α = 88.76°, β = 84.18° and γ = 64.88° (Miah et al., Organic & biomolecular chemistry, 2014; COD 7153690). The relaxed volume is 3.4% smaller. In the measured cell, the relaxed fractional coordinates put every atom but H within 0.08 Å of its measured place, and every H within 0.26 Å. A measured place of H is often rough, above all where it was found with X-rays, which hardly see H and put it too near the atom that it is bonded to."], "notes_on_the_results": {"notes": ["DFT reaches this structure both by itself and after a learned potential has taken the relaxation's first steps. No distortion of lower symmetry was looked for, except any that an order of spins or orbitals brings, so the crystal may be unstable against one.", "The strongest bonds, judged by their lengths, form separate C₁₃H₉O₂N₅SCl₂ groups, and the shortest contact between those is H–N at 2.08 Å. Between atoms other than H it is C–O at 3.05 Å.", "No moments survive from a start with parallel spins.", "The band gap is indirect, from the zone-boundary point k = (0.5, 0.5, 0.5) to the zone-boundary point k = (0.5, 0, 0.5). The least direct gap lies at the zone-boundary point k = (0.5, 0.5, 0). Here k is in the reciprocal axes of the conventional cell."]}, "run_times": {"relaxation_and_ground_state": ["The learned potential PET-MAD, first guess at the structure, which DFT may not use (64 atoms): 43 s on 4 vCPUs (AMD EPYC).", "r²SCAN+rVV10 single point, 2 runs (64 atoms, 18 k-points, spin-polarised): 19 to 31 s each on 16 vCPUs.", "r²SCAN+rVV10 relaxation, 3 runs (64 atoms): from 22 s (75 k-points, 2 steps) to 69 s (18 k-points, 15 steps) on 16 vCPUs (AMD EPYC), summing to 2.0 min.", "r²SCAN+rVV10 single point with band energies, 3 runs (64 atoms, 18 k-points): from 19 s (bands at 66 k-points) to 22 s (bands at 45 k-points) on 16 vCPUs (AMD EPYC), summing to 60 s.", "Together these used 65 vCPU-minutes."]}}